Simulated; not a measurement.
{"formula": "MgZnGa2", "space_group": "P4/mmm", "property": "relaxed structure and formation energy", "method": {"name": "r²SCAN", "program": "dft", "known_error": "On alloys and other crystals with few anions or none in our tests, it missed measured formation enthalpies by 0.05 eV per atom and volumes by 1.5% on average. Its competing phases and elements may have used any of our builds. Put on one zero, their energies agreed within 0.13 meV per atom in nine of ten, but about one magnetic run in fifty ended in another state."}, "notes": ["A learned potential took the relaxation's first steps, and DFT finished it. No distortion of lower symmetry was looked for, except any that an order of spins or orbitals brings, so the crystal may be unstable against one.", "The hull is built from a list of measured and predicted phases of these elements, in the same method. Most of those were relaxed by a learned potential and then loosely by DFT, which in a few left the potential's cell as it was.", "The states at the Fermi level are averaged over about 0.1 eV.", "The formation energy is relative to hcp Mg, hcp Zn and α-Ga."], "values": {"formation_energy_eV_per_atom": -0.042, "energy_above_hull_meV_per_atom": 81, "cohesive_energy_eV_per_atom": 2.26, "band_gap_eV": 0.0, "states_at_fermi_level_per_eV_per_atom": 0.31, "unenhanced_sommerfeld_coefficient_mJ_per_K2_per_mol_of_atoms": 0.72, "density_g_per_cm3": 5.63, "volume_Å3_per_atom": 16.9, "magnetic_order": "none", "dimensions_of_bonding": 3, "is_polar": false, "nearest_neighbours_Å": {"Ga–Ga": 2.88, "Mg–Zn": 2.88}, "neighbours": {"Mg": "4 Zn at 2.88 Å and 8 Ga at 2.88 Å [cuboctahedron]", "Zn": "4 Mg at 2.88 Å and 8 Ga at 2.88 Å [cuboctahedron]", "Ga": "4 Ga at 2.88 Å, 4 Mg at 2.88 Å and 4 Zn at 2.88 Å [cuboctahedron]"}, "lowest_mixture_of_other_formulas": [{"formula": "Mg2Ga5", "space_group": "I4/mmm", "share_of_atoms": 0.7, "formation_energy_eV_per_atom": -0.137, "structure_is_from": "the Materials Project"}, {"formula": "Mg2Zn11", "space_group": "Pm-3", "share_of_atoms": 0.279, "formation_energy_eV_per_atom": -0.084, "structure_is_from": "the Materials Project"}, {"formula": "MgZn2", "space_group": "P6_3/mmc", "share_of_atoms": 0.021, "formation_energy_eV_per_atom": -0.165, "structure_is_from": "the Materials Project"}], "energy_above_that_mixture_meV_per_atom": 81}, "structure": {"cell": {"a": 4.071, "c": 4.078}, "sites": [["Mg", "1a", 0, 0, 0], ["Zn", "1c", 0.5, 0.5, 0], ["Ga", "2e", 0, 0.5, 0.5]], "relaxed_in": "r²SCAN", "before_relaxation": {"source": "a calculated one from the Alexandria database", "space_group": "P4/mmm", "cell": {"a": 4.187, "c": 4.091}, "sites": [["Mg", "1a", 0, 0, 0], ["Zn", "1c", 0.5, 0.5, 0], ["Ga", "2e", 0, 0.5, 0.5]]}}, "notes_on_the_results": {"notes": ["Another structure of this formula, one from Alexandria in space group Pnma, lies 45 meV per atom below the crystal. That structure has a formation energy of −0.088 eV per atom and 17.3 Å³ per atom, and is listed with 16 atoms in its primitive cell. On its own mesh of k-points, that structure's gap is zero in r²SCAN.", "No moments survive from a start with parallel spins."]}, "run_times": {"relaxation_and_ground_state": ["The learned potential PET-MAD, first guess at the structure, which DFT may not use (4 atoms): 8 s on 4 vCPUs (AMD EPYC).", "r²SCAN single point, 3 runs (4 atoms): from 5 s (432 k-points, light settings) to 9 s (128 k-points, spin-polarised) on 4 vCPUs (Intel Xeon), summing to 21 s.", "r²SCAN relaxation (4 atoms, 588 k-points, 6 steps): 16 s on 4 vCPUs (Intel Xeon).", "r²SCAN relaxation (4 atoms, 3,168 k-points, 6 steps): 6 s on 16 vCPUs (AMD EPYC).", "r²SCAN single point with band energies (4 atoms, 640 k-points, bands at 283 k-points): 14 s on 4 vCPUs (Intel Xeon).", "Together these used 5.5 vCPU-minutes."]}}